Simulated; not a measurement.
{"step": "Si2H6* → SiH3SiH2* + H*", "covered_by": "O*, 23 in the cell, or 17.0 a nm²", "face": "Mo₃Si(110)", "about": "Part of a network of reactions for the thermal atomic layer deposition of Mo3Si on itself. The slab was cut from the crystal at rev-vdW-DF2's lattice (a = 4.891 Å), and is 6.7 Å thick, with its lowest 44% of atoms held and Si outermost. In rev-vdW-DF2 it had the lowest surface energy of 15 endings of 5 low-index faces that aren't polar, each in its smallest cell, at chemical potentials midway between those of the film's equilibria with its two neighbouring solids. In rev-vdW-DF2's tests of this slab with Cl, CO and an adatom, a finer k-mesh than the energies' moved an energy of adsorption by up to 0.008 eV (0.5%), a wider cell (where the site was the same) by 0.005 eV (0.3%), and more held layers by 0.05 eV (3.1%), where the percentages are of those energies' mean size.", "method": "Plane-wave PAW DFT in our DFT code. rev-vdW-DF2 made the structures and vibrations, from starts that learned potentials proposed, and r²SCAN+rVV10, optB88-vdW and RPBE are single points on those structures. optB88-vdW is close kin to rev-vdW-DF2, so their agreement shows little. RPBE has no dispersion, so it binds large fragments too weakly, to the slab and to each other. A star marks what is adsorbed. Energies are electronic, with no zero-point energy unless they say so. PET-MAD ran with D3 dispersion. The slab is Mo48Si24, with its lowest 32 atoms held, in a cell of 1.35 nm² by 25 Å, with a dipole correction. Its k-mesh is 2×2 shifted for structures and 3×3 shifted for energies, which are extrapolated from a Gaussian smearing of 0.2 eV. Each energy had a search for lower electronic states. rev-vdW-DF2's also tested for a magnet, and the other methods have spin only where it found one. In a bond or a structure the slab's atoms are marked (s) and the layer's (l), and z is from the slab's highest atom under the layer alone. Atoms count as bonded within 1.22 times the sum of their covalent radii plus 0.1 Å, and hollows of different stacking aren't told apart. Wavenumbers are with the slab held still, so by the reduced mass the stretch of a bond to one of its atoms is too low, by up to about half where that atom is much the lighter. The layer is held still too, so the stretch of a heavy atom's bond to one of its light atoms can be several times too low. The layer's copies are spectators, and whatever the equation names is added to them. Every structure has that same count, which stay whole on the slab but are arranged anew, and its energy is taken against the layer alone, as its own search arranged it, which needn't be the lowest way. What is added can squeeze the spectators into the rest of a small cell, which can cost more than on a wide face at this coverage. Only a metal atom that is added, bare or in a complex, may bond to spectators, and not if one of its ligands is their like. Any other bond to one counts as another species, and so as another step. Whether such a layer would form, or last at a process's temperature, isn't tested here. Each reactant and product is at its lowest found, in a cell of its own with the whole layer. But Si2H6* was sought by landing the free molecule, so a lower form may lie behind a barrier. A path may pass through such a form, and the values still count from the given one.", "the_layer_alone_in_rev-vdW-DF2": {"copies_by_their_bonds": {"O to 2 Mo and 1 Si": 15, "O to 1 Mo and 1 Si": 3, "O to 2 Si": 2, "O to 1 Mo and 2 Si": 1, "O to 4 Mo and 1 Si": 1, "O to 3 Mo and 1 Si": 1}, "copies_under_a_slab_atom": 3, "it_rebuilds_the_face": "It moves atoms of the slab by up to about 1.2 Å."}, "search": "The learned potential PET-MAD began 36 scans and 80 guesses with the bonds half made, tried tops in 112 further arrangements of the spectators, and refined the lowest. DFT tried 2 of its lowest paths, and a lower one may exist. Moves between sites, of the spectators too, are taken to be faster than the step.", "known_errors": ["Against 15 barriers of small molecules on Ru, Rh, Ir and NiAl, derived from measurements (three are those of functionals that match molecular beams, one of them RPBE), the mean absolute error was 0.41 eV (46% of the mean size) in rev-vdW-DF2, 0.50 (55%) in r²SCAN+rVV10, 0.35 (39%) in optB88-vdW and 0.16 (18%) in RPBE. On average rev-vdW-DF2 put the 7 from the gas 0.56 eV (77%) too low, the 5 splittings on the surface 0.29 eV (31%) too low and the 3 recombinations 0.28 eV (22%) too high. In rev-vdW-DF2, 29 differences between them of over 0.2 eV (0.87 on average) were 58% off, and 86% had the right sign. So rev-vdW-DF2 missed our pass mark (0.2 eV and 25%, with differences under 50% off and 85% right in sign). RPBE met it. Trends between faces are barely tested. No measured case had a halogen, a precursor or a large ligand, or was on Mo or a silicide.", "That check is of clean faces. Among spectators only two values were checked, water's binding among O on Ru and CO's barrier to burning among O on Rh (with 0.44 of a layer, against the measured 0.5), and the mean absolute error was 0.18 eV (20% of the mean size) in rev-vdW-DF2, 0.33 (37%) in r²SCAN+rVV10, 0.18 (21%) in optB88-vdW and 0.27 (30%) in RPBE. These are too few for a pass.", "A lower arrangement may exist. A fragment that is no step's reactant has seldom had such a start.", "Of 161 random states and tops on covered faces, a search twice as long from another seed found one lower by over 0.1 eV for 29 (18%), by 1.12 eV at most, and only a higher one for 25. It found one for 1 of the 2 that had none.", "In 14 random cases with no spin in the narrower cells, VASP's r²SCAN+rVV10 gave the saddles' heights over their two ends within 0.008 eV of this program's on average (1.0% of their mean size), and 0.04 eV at worst."], "outcome": "The top is a saddle that was converged on DFT's forces, with a negative curvature along its mode. DFT relaxations from its two sides gave the structures before and after it. Those could stop at 0.05 eV/Å, so either may be a shelf and no true minimum.", "top_above_the_free_molecule_eV": {"covered": {"r²SCAN+rVV10": 3.11, "optB88-vdW": 2.73, "RPBE": 3.61, "signs": "agree"}, "clean": {"rev-vdW-DF2": -1.39, "r²SCAN+rVV10": -1.46, "optB88-vdW": -1.25, "RPBE": -0.61}}, "top_above_the_products_eV": {"covered": {"r²SCAN+rVV10": 7.37, "optB88-vdW": 6.34, "RPBE": 6.59}, "clean": {"rev-vdW-DF2": 0.75, "r²SCAN+rVV10": 0.88, "optB88-vdW": 0.56, "RPBE": 0.52}}, "rise_of_the_top_from_the_clean_face_eV": {"r²SCAN+rVV10": 4.57, "optB88-vdW": 3.98, "RPBE": 4.22, "signs": "agree"}, "rates": {"about": "By transition-state theory, at kT/h over the highest in free energy of the top and the two sides, with no tunnelling, diffusion or count of equivalent paths. Where two fragments meet, a constant is per site, and is to be multiplied by both coverages. The adsorbate's atoms vibrate harmonically on a rigid slab, with imaginary modes and those under 50 cm⁻¹ raised to that, which understates the entropy of what is loosely bound. They leave out the layer's own vibrations and the entropy of its arrangements. The reactants apart have no energy here, so no rise to them is counted.", "°C": [200, 300, 400], "backward": {"rev-vdW-DF2_zero_point_change_to_the_top_eV": -0.06, "rev-vdW-DF2_prefactor_over_the_top_at_300_°C_per_s": "4.1e+12", "log10_rate_constant_per_s": {"rev-vdW-DF2": [-53.6, -42.0, -33.8], "r²SCAN+rVV10": [-65.3, -51.7, -42.1], "optB88-vdW": [-54.3, -42.6, -34.4], "RPBE": [-57.0, -44.8, -36.2], "range": [11.7, 9.7, 8.3], "range_without_RPBE": [11.7, 9.7, 8.3]}}}, "in_rev-vdW-DF2": {"apart": {"H*": "H to 1 Si", "SiH3SiH2*": "Si to 1 Si"}, "along_the_path": {"before": {"eV_against_the_top_on_the_structures_mesh": -0.93, "parting_Si1–H2_Å": 1.59, "bonded": "H to 1 Mo"}, "top": {"eV_against_the_top_on_the_structures_mesh": 0.0, "parting_Si1–H2_Å": 2.95, "bonded": "Si to 1 Mo and 1 Si; H to 2 Mo"}, "after": {"eV_against_the_top_on_the_structures_mesh": -0.41, "parting_Si1–H2_Å": 3.71, "bonded": "Si to 1 Mo and 1 Si; H to 3 Mo"}}, "at_the_top": {"bonds_to_the_slab_Å": {"Si1–Si(s)": [2.58], "Si1–Mo(s)": [2.85], "H2–Mo(s)": [1.72, 1.87]}, "own_bonds_Å": {"Si1–H3": 1.49, "Si1–H4": 1.51, "Si1–Si5": 2.35, "Si5–H6": 1.49, "Si5–H7": 1.5, "Si5–H8": 1.49}, "bader_charge_e": -0.08, "bader_charges_e": {"Si1": 1.22, "H2": -0.36, "H3": -0.59, "H4": -0.6, "Si5": 2.15, "H6": -0.63, "H7": -0.63, "H8": -0.62}, "work_function_eV": {"the_layer_alone": 6.03, "with_it": 6.09}, "wavenumbers_cm-1": "627i 50 94 129 137 178 209 364 422 499 501 673 708 765 827 869 912 923 1866 2079 2139 2175 2179 2194", "to_the_nearest_spectators_Å": ["H2–O(l) 2.06", "H6–O(l) 2.75", "Si5–O(l) 2.83"], "structure_Å": "Si1 0.00 0.00 1.39; H2 0.99 1.52 -0.94; H3 1.24 0.62 1.94; H4 0.09 -1.49 1.61; Si5 -1.91 0.81 2.50; H6 -3.18 0.50 1.78; H7 -1.89 0.06 3.80; H8 -1.77 2.26 2.76; Mo(s) -0.42 0.62 -1.35; Si(s) 1.16 -1.06 -0.65; Mo(s) 2.80 1.58 -1.44; O(l) 2.25 2.45 0.41; O(l) -3.77 0.46 -0.90; O(l) -1.52 1.91 -0.07"}}, "notes": ["In rev-vdW-DF2 the reactant's state has a rearranged layer and slab, which by themselves lie 0.94 eV below those against which the top is taken. The path wasn't joined to it, so no energy or rate is taken from that state."], "notes_on_the_results": {"doubts": ["H*, with the layer, moves an atom of the slab by about 1.78 Å, so it doesn't simply lie on the face as that was cut.", "SiH3SiH2*, with the layer, moves an atom of the slab by about 1.78 Å, so it doesn't simply lie on the face as that was cut.", "The top, with the layer, moves an atom of the slab by about 1.6 Å, so it doesn't simply lie on the face as that was cut."]}, "run_times": ["a search for a fragment's layers with the learned potential PET-MAD (104 atoms): 3,660 s on 16 vCPUs (AMD EPYC).", "anneals by molecular dynamics, and relaxations with a learned potential, and not DFT (95 atoms): 125 s on one shared H100.", "relaxations with a learned potential, and not DFT (95 atoms): 3 s on one shared H100.", "rev-vdW-DF2 relaxation of a slab in our DFT code, 5 runs (95 atoms): 105 to 660 s each on 16 vCPUs (AMD EPYC, Intel Xeon).", "rev-vdW-DF2 single point on a slab in our DFT code, with a search for lower electronic states, 4 runs (95 to 103 atoms): 63 to 1,166 s each on 16 vCPUs (AMD EPYC, Intel Xeon).", "a search for a fragment's poses with the learned potential PET-MAD (80 atoms): 496 s on 16 vCPUs (AMD EPYC).", "a search for a step's saddles with the learned potential PET-MAD, 2 runs (80 to 103 atoms): 943 to 2,785 s each on 16 vCPUs (AMD EPYC, Intel Xeon).", "a search for a fragment's poses among spectators with the learned potential PET-MAD (103 atoms): 1,325 s on 16 vCPUs (AMD EPYC).", "rev-vdW-DF2 search for a saddle and its ends in our DFT code, with the learned potential PET-MAD choosing the steps, 2 runs (103 atoms): 2,358 to 3,335 s each on 16 vCPUs (Intel Xeon).", "r²SCAN+rVV10 single point on a slab in our DFT code, with a search for lower electronic states, 2 runs (95 to 103 atoms): 275 to 768 s each on 16 vCPUs (AMD EPYC, Intel Xeon).", "optB88-vdW single point on a slab in our DFT code, with a search for lower electronic states, 2 runs (95 to 103 atoms): 69 to 83 s each on 16 vCPUs (AMD EPYC).", "RPBE single point on a slab in our DFT code, with a search for lower electronic states, 2 runs (95 to 103 atoms): 42 to 66 s each on 16 vCPUs (AMD EPYC, Intel Xeon).", "rev-vdW-DF2 relaxation of a held top in our DFT code, with the learned potential PET-MAD choosing the steps (103 atoms): 286 s on 16 vCPUs (AMD EPYC).", "rev-vdW-DF2 force constants of an adsorbate by finite differences in our DFT code, 2 runs (103 atoms): 321 to 343 s each on 16 vCPUs (AMD EPYC)."]}